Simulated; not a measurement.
{"material": "amorphous Nb₀.₆Si₀.₄O₁.₄N₀.₆ on GaN", "family": "amorphous insulators on GaN and silicon carbide", "design": {"channel": "GaN", "host": "Nb", "guest": "Si", "share": 0.4, "nitrogen": 0.3}, "what": "one cell of amorphous Nb₀.₆Si₀.₄O₁.₄N₀.₆", "formula": "Nb21N21O49Si14", "method": "Quenched from the melt with the learned potential PET-MAD, which also gave the vibrations, and relaxed with its cell in r²SCAN (our DFT code). The gap with vibrations is from one snapshot, so its difference from the gap at rest is noisy. A gap is at Γ. It passes over one filled level for every 20 anions, and up to as many empty ones that are spread over fewer than ten atoms. The optical permittivity is from r²SCAN in VASP.", "check_against_measurements": {"summary": "Barriers for holes were compared with 18 photoemission values from three groups, mostly of simple oxides on GaN. A change of insulator within one group's values was 0.63 eV off, against 1.03 eV for predicting no change, but among the metal oxides alone it was hardly better than predicting no change. Barriers for electrons failed the same check (1.6 eV off, no better than no change), and oxynitrides, the interface's own dipole and the other properties are unchecked.", "properties": {"barrier for holes": {"bar": "missed, with an error in a change of 0.63 eV, where 0.5 was allowed and predicting no change gives 1.03", "least_change_taken_as_resolved": "0.65 eV"}}, "failed": {"barrier for electrons": "an error in a change of 1.63 eV, against a bar of 0.50 and 1.60 for predicting no change"}}, "known_limit": "Against 12 measured cases on GaN and SiC, ten of this method's conduction edges were within about 0.8 eV, as often high as low. MgO's was about 3 eV too low, and that of an oxide of Al and Ti 1.5 eV too high. So a change in the barrier for electrons between insulators was no better than predicting none.", "caveats": ["By our own rule, a cell is partly crystallised if its cations' strongest Bragg peak is over half a perfect crystal's. Glassy ones have 0.15 to 0.4 of it, and some lie between.", "The hybrid's gaps of these glasses can miss those of real films by about 2 eV either way. Silica's is 9.9 eV against a measured 8.9 (Afanas'ev and Stesmans, 2000), and MgO's barriers on GaN are 2.3 eV for holes and 0.1 for electrons, against a measured 1.2 and 2.8 (Supardan and colleagues, 2019)."], "quench_ps": 13.8, "partly_crystallised": false, "gap_ev": {"r2scan": 2.793, "hse06": 3.66, "dielectric_dependent_pbe0": 4.391, "dielectric_dependent_pbe0_with_vibrations": 3.923}, "cations": {"Nb": {"anions_around": 5.238, "median_bond_angstrom": 1.952}, "Si": {"anions_around": 3.929, "median_bond_angstrom": 1.658}}, "largest_force_left_ev_angstrom": 0.052, "structure_from_learned_potential": {"lattice_angstrom": [[11.856, 0.0, 0.0], [0.0, 11.856, 0.0], [0.0, 0.0, 11.856]], "sites_fractional": [["O", 0.1582, 0.5316, 0.9159], ["O", 0.7042, 0.3728, 0.2192], ["O", 0.698, 0.8195, 0.0538], ["O", 0.0067, 0.4496, 0.5346], ["N", 0.108, 0.8561, 0.8941], ["N", 0.2591, 0.094, 0.4538], ["O", 0.7633, 0.1252, 0.3079], ["Si", 0.1025, 0.9281, 0.0188], ["Si", 0.6956, 0.8568, 0.6943], ["O", 0.4736, 0.0385, 0.3494], ["Nb", 0.5055, 0.6951, 0.8254], ["O", 0.8152, 0.5139, 0.707], ["N", 0.4637, 0.1012, 0.7306], ["Si", 0.8058, 0.0004, 0.2761], ["Si", 0.4634, 0.0027, 0.2138], ["O", 0.7148, 0.8718, 0.5593], ["Nb", 0.3237, 0.6417, 0.6028], ["O", 0.2117, 0.2537, 0.1478], ["N", 0.5468, 0.4751, 0.3286], ["O", 0.4582, 0.3806, 0.1396], ["Nb", 0.6734, 0.2216, 0.219], ["Nb", 0.2559, 0.8324, 0.8253], ["Nb", 0.4983, 0.2453, 0.6882], ["O", 0.3726, 0.5071, 0.9683], ["N", 0.3352, 0.3137, 0.3283], ["N", 0.0098, 0.6436, 0.7458], ["Nb", 0.5295, 0.983, 0.8076], ["O", 0.8093, 0.5305, 0.3205], ["O", 0.8825, 0.9056, 0.9099], ["N", 0.7995, 0.517, 0.1071], ["Nb", 0.7465, 0.7813, 0.4305], ["O", 0.4614, 0.3498, 0.801], ["O", 0.6319, 0.6039, 0.7862], ["N", 0.1752, 0.042, 0.0329], ["Si", 0.1478, 0.5817, 0.1899], ["N", 0.6959, 0.2172, 0.0552], ["Nb", 0.121, 0.0459, 0.4011], ["N", 0.1266, 0.875, 0.3778], ["O", 0.1345, 0.6821, 0.2884], ["Nb", 0.7716, 0.3685, 0.995], ["N", 0.7934, 0.7588, 0.7402], ["N", 0.6228, 0.4323, 0.976], ["O", 0.6515, 0.6606, 0.3686], ["Si", 0.2689, 0.5956, 0.9688], ["Nb", 0.9031, 0.4198, 0.2296], ["Nb", 0.5955, 0.5371, 0.4774], ["Nb", 0.3903, 0.1685, 0.403], ["N", 0.2136, 0.5327, 0.6231], ["O", 0.7009, 0.6456, 0.5688], ["N", 0.493, 0.878, 0.1668], ["Si", 0.579, 0.1393, 0.0238], ["O", 0.6529, 0.2364, 0.6763], ["Nb", 0.6739, 0.5474, 0.2339], ["Si", 0.4622, 0.3686, 0.2747], ["O", 0.2196, 0.6411, 0.0899], ["O", 0.7228, 0.9046, 0.327], ["O", 0.8795, 0.2906, 0.6089], ["O", 0.2642, 0.7776, 0.6728], ["N", 0.078, 0.341, 0.3245], ["O", 0.4774, 0.2173, 0.9802], ["O", 0.343, 0.0734, 0.1901], ["O", 0.8604, 0.3251, 0.3679], ["Si", 0.1773, 0.7438, 0.4079], ["Nb", 0.4777, 0.3828, 0.9728], ["O", 0.4416, 0.2413, 0.535], ["O", 0.7741, 0.3192, 0.841], ["O", 0.5585, 0.0967, 0.1567], ["O", 0.4567, 0.5723, 0.5256], ["O", 0.8135, 0.9908, 0.14], ["O", 0.1308, 0.0891, 0.2537], ["Nb", 0.9565, 0.8076, 0.7898], ["Si", 0.7406, 0.6293, 0.7028], ["N", 0.8945, 0.7611, 0.3984], ["O", 0.3801, 0.9273, 0.8507], ["O", 0.3012, 0.7155, 0.4494], ["O", 0.8902, 0.3147, 0.1168], ["O", 0.538, 0.2537, 0.309], ["O", 0.9954, 0.891, 0.6783], ["Si", 0.2088, 0.341, 0.2567], ["O", 0.8681, 0.7309, 0.1794], ["N", 0.3162, 0.7086, 0.8947], ["Nb", 0.8496, 0.8592, 0.0534], ["N", 0.9328, 0.678, 0.9747], ["Si", 0.9026, 0.6189, 0.1036], ["O", 0.0238, 0.1504, 0.4779], ["O", 0.5876, 0.0273, 0.9494], ["O", 0.4109, 0.6059, 0.7293], ["O", 0.2243, 0.4741, 0.2231], ["O", 0.6861, 0.9811, 0.7492], ["Nb", 0.0033, 0.5621, 0.891], ["Nb", 0.065, 0.5774, 0.6037], ["Si", 0.5682, 0.7855, 0.0981], ["Nb", 0.767, 0.3546, 0.683], ["O", 0.5211, 0.7423, 0.9746], ["Nb", 0.9869, 0.3068, 0.4514], ["O", 0.5959, 0.6614, 0.1568], ["O", 0.0892, 0.6938, 0.5025], ["N", 0.5559, 0.8185, 0.7365], ["O", 0.6547, 0.423, 0.5674], ["O", 0.934, 0.9782, 0.3229], ["Nb", 0.9943, 0.8298, 0.2836], ["O", 0.9201, 0.4382, 0.9258], ["Si", 0.2174, 0.1138, 0.1439], ["N", 0.0113, 0.5424, 0.1646], ["N", 0.0171, 0.8719, 0.1198]]}, "structure_after_r2scan": {"lattice_angstrom": [[11.776, 0.089, 0.259], [0.089, 11.862, -0.172], [0.259, -0.172, 12.022]], "sites_fractional": [["O", 0.1664, 0.5365, 0.9148], ["O", 0.7095, 0.3715, 0.2181], ["O", 0.7011, 0.8079, 0.0566], ["O", 0.0171, 0.439, 0.5362], ["N", 0.1058, 0.8558, 0.8982], ["N", 0.2569, 0.097, 0.4467], ["O", 0.761, 0.1276, 0.3052], ["Si", 0.1033, 0.9256, 0.0245], ["Si", 0.6967, 0.8573, 0.6938], ["O", 0.4769, 0.0445, 0.3453], ["Nb", 0.5043, 0.6981, 0.8267], ["O", 0.8184, 0.5159, 0.6908], ["N", 0.4669, 0.1065, 0.7336], ["Si", 0.802, 0.9988, 0.2783], ["Si", 0.468, 0.0046, 0.2124], ["O", 0.7096, 0.8726, 0.5606], ["Nb", 0.3221, 0.6486, 0.6059], ["O", 0.215, 0.2478, 0.1488], ["N", 0.5459, 0.4744, 0.3297], ["O", 0.4586, 0.3884, 0.1416], ["Nb", 0.6766, 0.2218, 0.2146], ["Nb", 0.2569, 0.8389, 0.8322], ["Nb", 0.4967, 0.2485, 0.6867], ["O", 0.3806, 0.5154, 0.9702], ["N", 0.3314, 0.3173, 0.3279], ["N", 0.0103, 0.6414, 0.7519], ["Nb", 0.5299, 0.9878, 0.8097], ["O", 0.8061, 0.5298, 0.3179], ["O", 0.8781, 0.8994, 0.9129], ["N", 0.8019, 0.5139, 0.1076], ["Nb", 0.7383, 0.7832, 0.4292], ["O", 0.4659, 0.35, 0.8077], ["O", 0.6313, 0.6033, 0.7808], ["N", 0.1846, 0.0336, 0.0348], ["Si", 0.1473, 0.5799, 0.1901], ["N", 0.7005, 0.2174, 0.0511], ["Nb", 0.1208, 0.0432, 0.3979], ["N", 0.1206, 0.8718, 0.384], ["O", 0.133, 0.6786, 0.2925], ["Nb", 0.7772, 0.3692, 0.9923], ["N", 0.7941, 0.7578, 0.7329], ["N", 0.6287, 0.4314, 0.9777], ["O", 0.6465, 0.6613, 0.3679], ["Si", 0.2727, 0.6018, 0.9701], ["Nb", 0.9039, 0.4139, 0.2275], ["Nb", 0.5965, 0.5361, 0.4778], ["Nb", 0.3894, 0.1736, 0.4028], ["N", 0.2127, 0.5385, 0.6242], ["O", 0.6976, 0.6471, 0.5645], ["N", 0.4941, 0.8763, 0.1682], ["Si", 0.5829, 0.1414, 0.023], ["O", 0.6523, 0.2379, 0.6711], ["Nb", 0.6711, 0.5471, 0.235], ["Si", 0.4594, 0.3716, 0.2737], ["O", 0.2192, 0.643, 0.0926], ["O", 0.7166, 0.9087, 0.3344], ["O", 0.8758, 0.2909, 0.6], ["O", 0.2617, 0.7854, 0.6812], ["N", 0.073, 0.3424, 0.3163], ["O", 0.4803, 0.221, 0.986], ["O", 0.3476, 0.0732, 0.1896], ["O", 0.8571, 0.3287, 0.3665], ["Si", 0.1692, 0.7404, 0.4133], ["Nb", 0.4809, 0.3856, 0.9758], ["O", 0.4372, 0.2399, 0.5361], ["O", 0.7797, 0.3254, 0.834], ["O", 0.5637, 0.0957, 0.1524], ["O", 0.4552, 0.576, 0.5238], ["O", 0.8097, 0.9814, 0.1445], ["O", 0.1321, 0.0806, 0.2515], ["Nb", 0.9537, 0.8049, 0.79], ["Si", 0.7396, 0.6299, 0.6943], ["N", 0.8893, 0.7641, 0.3972], ["O", 0.3811, 0.934, 0.8555], ["O", 0.2924, 0.716, 0.4563], ["O", 0.8956, 0.3115, 0.112], ["O", 0.5356, 0.2555, 0.3013], ["O", 0.9995, 0.8876, 0.6838], ["Si", 0.2091, 0.3411, 0.2537], ["O", 0.8672, 0.7286, 0.1848], ["N", 0.3187, 0.7139, 0.8975], ["Nb", 0.852, 0.8493, 0.0549], ["N", 0.9328, 0.6781, 0.9818], ["Si", 0.9038, 0.6157, 0.1083], ["O", 0.0171, 0.1499, 0.4686], ["O", 0.5889, 0.028, 0.9481], ["O", 0.4109, 0.6149, 0.7262], ["O", 0.225, 0.472, 0.2173], ["O", 0.6886, 0.9825, 0.7496], ["Nb", 0.0094, 0.564, 0.8936], ["Nb", 0.0621, 0.5722, 0.6051], ["Si", 0.5688, 0.7786, 0.0988], ["Nb", 0.7644, 0.3568, 0.681], ["O", 0.5247, 0.738, 0.9759], ["Nb", 0.983, 0.3057, 0.4453], ["O", 0.5906, 0.6557, 0.1575], ["O", 0.077, 0.6859, 0.503], ["N", 0.5574, 0.8205, 0.7412], ["O", 0.6481, 0.4257, 0.5707], ["O", 0.9298, 0.9765, 0.3218], ["Nb", 0.9934, 0.8271, 0.2863], ["O", 0.9252, 0.4398, 0.9212], ["Si", 0.2225, 0.1085, 0.1453], ["N", 0.0127, 0.5399, 0.1631], ["N", 0.0165, 0.8682, 0.1228]]}, "run_times": ["r²SCAN and HSE06 on the channel's crystal in our DFT code (4 atoms): 11 s on 16 vCPUs (Intel Xeon).", "melt, quench and vibrations of the glass with PET-MAD, 6 runs (105 atoms): 771 to 2,926 s each on 4 vCPUs (AMD EPYC, Intel Xeon).", "r²SCAN relaxation of the glass in our DFT code, 6 runs (105 atoms): 146 to 592 s each on 16 vCPUs (AMD EPYC, Intel Xeon).", "levels of the glass in our DFT code, once with HSE06 and twice with dielectric-dependent PBE0, 6 runs (105 atoms): 245 to 560 s each on 16 vCPUs (AMD EPYC, Intel Xeon).", "melt and quench of the insulator on the channel with PET-MAD, 10 runs (290 atoms): 777 to 7,486 s each on 16 vCPUs (AMD EPYC, Intel Xeon).", "r²SCAN relaxation of the stack in our DFT code, 10 runs (380 atoms): 376 to 1,000 s each on 16 vCPUs (AMD EPYC, Intel Xeon)."]}